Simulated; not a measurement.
{"material": "Pnma Co₂Si(100) on P6₃mc CdSe(11-20)", "family": "metals on semiconductors and insulators", "design": {"substrate": "CdSe", "film": "Co2Si", "fit": 1}, "method": "One abrupt interface between two stoichiometric slabs in vacuum, at 0 K, with the film strained to the substrate. Indices are on the axes of each space group's standard setting. Each crystal was relaxed beforehand in r²SCAN+rVV10 in VASP. The learned potential PET-MAD ranked its faces and endings, and with D3 chose the arrangement, and but for magnetic metals and some other magnets set the film's thinning and inner displacements and each slab's far face, which DFT holds as they are. r²SCAN+rVV10 in our DFT code (PAW, 480 eV, dipole correction) relaxed up to 6 Å on each side of the interface, and the same atoms of each slab alone, for up to three pairs of endings. The values are those of the pair with the highest work of separation less the cost of its two cuts, which is the potential's less what the bare slabs gain in DFT. Band edges are those of the unstrained bulk crystals in HSE06, plus any spin–orbit shift from r²SCAN in VASP, lined up by the atoms' potentials in each slab's middle, and followed to the interface along any field there.", "check_against_measurements": {"summary": "The barriers were compared with published measurements on 249 pairs, whatever face was measured and with a pair's two barriers related by its measured gap, and were 0.45 eV off for electrons and 0.53 for holes (root mean square), with the largest misses on wide gaps. Their differences between two substrates under one metal beat predicting none, though for electrons only narrowly without the gaps of over 5 eV, but those between two metals on one substrate didn't: they were 0.44 eV off against 0.38, though 70% of those measured at 0.2 eV or more had the right sign. The works were compared with those of 62 pairs, mostly from liquid drops on ceramics or glass and then raised by 28% (the median by which the solid metals' calculated surface energies exceed their liquids' measured surface tensions), and were 0.76 J/m² too high on average, most of all on nitrides, SiC and diamond, and their differences were worse than predicting none (1.04 against 0.54 J/m²). The dipole is unchecked. Where two metals' barriers were calculated to differ by 0.65 eV or more, the measured difference was typically a third of that, so a ranking of metals is the calculation's, and may not hold in real contacts. The 25 electron barriers that were calculated at 0.6 eV or less, with 1.5 eV or more for holes, were 0.5 eV too low on average. About a fifth of the library was added after this comparison: most of its magnets, ordered alloys and semimetals, every crystal of over 24 atoms, and those with Pr, Nd or a noble gas. Eleven electron barriers with those metals, seven of them Cr's, were then 0.77 eV off, or 0.43 without Cr on BN, which was 2.2 eV too low. Three more were stopped unfinished.", "properties": {"electron barrier": {"bar": "missed, with an error in a change of substrate of 0.63 eV, against a bar of 0.40 and 1.31 for predicting no change", "least_change_taken_as_resolved": "0.65 eV"}, "hole barrier": {"bar": "missed, with an error in a change of substrate of 0.80 eV, against a bar of 0.40 and 1.71 for predicting no change", "least_change_taken_as_resolved": "0.8 eV"}}, "failed": {"a barrier's change between two metals on one substrate": "an error of 0.44 eV, against a bar of 0.40 and 0.38 for predicting no change", "work of separation": "an error in a change of 1.04 J/m², against a bar of 0.45 and 0.54 for predicting no change"}}, "known_limit": "Against measurements of liquid metals on crystals with a gap, this method's works of separation did worse than predicting no change. They are those of ideal, clean faces, and can be many times the measured ones, above all on diamond, SiC and nitrides.", "warnings": ["Co₂Si is taken to have no magnetic order, and so has no spin here, whether or not r²SCAN would give it a moment.", "Nothing tests how far the two crystals would react in time, or whether this interface could be grown. Other faces, endings or oxygen contents can give very different values."], "caution": "Some of these results are doubtful; see the notes after them.", "substrate": {"formula": "CdSe", "space_group": "P6_3mc", "lattice_lengths_A": [4.328, 4.328, 7.049], "face": "(11-20)", "cells_in_the_ending": 1, "outer_planes_before_relaxing": "Cd₂Se₂, Cd₂Se₂ at 2.2 Å", "on_the_relaxed_bare_face": "each element's outermost atom lies at a depth of 0.0 Å for Se and 0.7 Å for Cd", "hse06_gap_eV": 1.46, "r2scan_rvv10_gap_without_spin_orbit_coupling_eV": 1.08, "spin_orbit_coupling_included": true, "bare_ionisation_energy_eV": 6.15, "bare_electron_affinity_eV": 4.69}, "film": {"formula": "Co2Si", "space_group": "Pnma", "lattice_lengths_A": [4.798, 3.659, 6.982], "face": "(100)", "cells_in_the_ending": 1, "outer_planes_before_relaxing": "Co, Co at 0.4 Å, CoSi at 1.1 Å, CoSi at 1.7 Å", "on_the_relaxed_bare_face": "each element's outermost atom lies at a depth of 0.0 Å for Co and 0.7 Å for Si", "note": "The lattice lengths are the unstrained crystal's, and the bare levels the strained film's.", "bare_work_function_eV": 4.07}, "fit": "2 cells of Co₂Si(100) on 1 of CdSe(11-20), with [001] along [0001], in 52.8 Å² and 104 atoms; the film is strained by +2.4% and +0.9% in the plane and −0.9% along its normal", "values": {"electron_barrier_eV": -0.14, "hole_barrier_eV": 1.59, "work_of_separation_J_per_m2": 1.9, "shortest_distance_across_A": 2.33, "interface_dipole_eV": -0.48}, "standard_errors": {"electron_barrier_eV": 0.2, "hole_barrier_eV": 0.2, "interface_dipole_eV": 0.2}, "definitions": {"electron_barrier_eV": "The substrate's conduction edge less the Fermi level.", "hole_barrier_eV": "The Fermi level less the substrate's valence edge.", "work_of_separation_J_per_m2": "The energy to part the interface into two relaxed slabs, with the film still strained.", "shortest_distance_across_A": "The shortest distance between an atom of the substrate and one of the film.", "interface_dipole_eV": "How far joining raises the film's levels against the substrate's, from where a common vacuum level puts them.", "standard_errors": "Rough allowances for tied endings, a field in a slab, charge in r²SCAN's bands or a semimetal's gap on the k-mesh. They aren't statistical, and leave out the method's own error."}, "search": ["the learned potential PET-MAD, with D3's dispersion, relaxed 48 placings of 3 pairs of endings, and has a work of separation of 1.95 J/m² for this one", "CdSe ends, before relaxing and in one cell of its face, in Cd₂Se₂, Cd₂Se₂ at 2.2 Å", "Co₂Si ends, before relaxing and in one cell of its face, in Co, Co at 0.4 Å, CoSi at 1.1 Å, CoSi at 1.7 Å"], "other_endings": ["in the same DFT with Co₂Si ending in Co, CoSi at 0.7 Å, CoSi at 1.3 Å, Co at 2.0 Å, which ranks 0.44 J/m² behind: electron barrier 0.00 eV, hole barrier 1.46 eV, dipole −0.26 eV and work of separation 1.34 J/m², with a bare work function of 4.42 eV for Co₂Si and Co–Se nearest across (its joined cell's furthest atom, of Cd, moved 0.60 Å; less sure, for charge in r²SCAN's own bands and a negative barrier)", "in the same DFT with Co₂Si ending in CoSi, CoSi at 0.7 Å, Co at 1.4 Å, Co at 1.8 Å, which ranks 0.78 J/m² behind: electron barrier −0.11 eV, hole barrier 1.56 eV, dipole +0.23 eV and work of separation 1.13 J/m², with a bare work function of 4.81 eV for Co₂Si and Co–Se nearest across (its joined cell's furthest atom, of Cd, moved 1.15 Å; less sure, for charge in r²SCAN's own bands and a negative barrier)"], "bonding": "shortest distance across 2.33 Å (Co–Se, the film's atom first); contacts within 1.17 times their covalent radii and 0.7 Å of both atoms' shortest: Co–Se 11.4 per nm² at 2.33–2.44 Å, Co–Cd 13.2 per nm² at 2.47–2.99 Å", "structure": {"cell_A": [[7.049, 0.0, 0.0], [0.0, 7.497, 0.0], [0.0, 0.0, 48.0]], "symbols": "Cd Cd Se Se Cd Cd Se Se Cd Cd Se Se Cd Cd Se Se Cd Cd Se Se Cd Cd Se Se Cd Cd Se Se Cd Cd Se Se Cd Cd Se Se Cd Cd Se Se Cd Cd Se Se Co Si Si Co Co Co Co Si Si Co Co Co Co Si Si Co Co Co Co Si Si Co Co Co Co Si Si Co Co Co Co Si Si Co Co Co Co Si Si Co Co Co Co Si Si Co Co Co Co Si Si Co Co Co Co Si Si Co Co Co", "substrate_atoms": 44, "positions_from_the_learned_potential_A": [[6.67, 4.56, 7.65], [3.14, 2.93, 7.65], [4.26, 5.13, 6.95], [0.74, 2.36, 6.95], [7.03, 1.24, 9.2], [3.5, 6.25, 9.19], [4.35, 1.27, 9.29], [0.82, 6.22, 9.29], [7.02, 4.98, 11.47], [3.49, 2.51, 11.47], [4.36, 5.01, 11.4], [0.84, 2.48, 11.4], [7.05, 1.25, 13.59], [3.52, 6.25, 13.59], [4.39, 1.25, 13.59], [0.87, 6.25, 13.59], [7.05, 5.0, 15.75], [3.52, 2.5, 15.75], [4.39, 5.0, 15.75], [0.87, 2.5, 15.75], [7.05, 1.25, 17.92], [3.52, 6.25, 17.92], [4.39, 1.25, 17.92], [0.87, 6.25, 17.92], [7.05, 5.0, 20.08], [3.52, 2.5, 20.08], [4.39, 5.0, 20.08], [0.87, 2.5, 20.08], [7.05, 1.25, 22.25], [3.52, 6.25, 22.25], [4.39, 1.25, 22.25], [0.87, 6.25, 22.25], [7.0, 5.08, 24.42], [3.47, 2.49, 24.36], [4.37, 4.97, 24.44], [0.85, 2.6, 24.36], [6.98, 1.36, 26.46], [3.56, 6.09, 26.67], [4.36, 1.12, 26.45], [0.92, 6.39, 26.54], [0.06, 6.43, 28.98], [3.38, 1.47, 28.82], [4.26, 4.52, 28.85], [0.67, 2.79, 28.65], [6.96, 6.49, 41.05], [2.17, 6.49, 40.94], [5.77, 0.86, 40.52], [3.39, 0.87, 40.35], [1.05, 0.86, 39.88], [4.87, 6.49, 39.55], [2.5, 6.49, 38.74], [0.14, 6.49, 38.77], [3.7, 0.87, 38.16], [6.03, 0.86, 38.14], [1.39, 0.87, 37.47], [4.51, 6.49, 37.12], [6.92, 6.49, 36.49], [2.21, 6.49, 36.35], [5.73, 0.86, 35.87], [3.4, 0.87, 35.76], [0.97, 0.83, 35.11], [4.95, 6.49, 34.77], [2.52, 6.49, 34.12], [0.2, 6.5, 33.94], [3.71, 0.88, 33.51], [6.03, 0.86, 33.39], [1.42, 0.8, 32.73], [4.5, 6.47, 32.43], [6.92, 6.54, 31.64], [2.09, 6.48, 31.24], [5.69, 0.92, 31.1], [3.38, 0.79, 31.2], [0.94, 1.18, 30.36], [4.71, 6.47, 30.1], [6.96, 2.74, 41.05], [2.17, 2.74, 40.94], [5.77, 4.61, 40.52], [3.39, 4.61, 40.35], [1.05, 4.61, 39.88], [4.87, 2.74, 39.55], [2.5, 2.74, 38.74], [0.14, 2.74, 38.77], [3.7, 4.61, 38.16], [6.03, 4.61, 38.14], [1.39, 4.62, 37.47], [4.51, 2.74, 37.12], [6.92, 2.74, 36.49], [2.21, 2.74, 36.35], [5.73, 4.61, 35.87], [3.4, 4.62, 35.76], [0.97, 4.64, 35.11], [4.91, 2.73, 34.75], [2.48, 2.74, 34.07], [0.14, 2.73, 34.16], [3.69, 4.6, 33.48], [6.05, 4.62, 33.46], [1.44, 4.68, 32.72], [4.54, 2.76, 32.32], [7.0, 2.74, 31.98], [2.26, 2.73, 31.61], [5.72, 4.64, 31.26], [3.33, 4.65, 31.01], [0.88, 4.33, 30.42], [5.74, 2.89, 29.89]], "relaxed_positions_A": [[6.67, 4.56, 7.65], [3.14, 2.93, 7.65], [4.26, 5.13, 6.95], [0.74, 2.36, 6.95], [7.03, 1.24, 9.2], [3.5, 6.25, 9.19], [4.35, 1.27, 9.29], [0.82, 6.22, 9.29], [7.02, 4.98, 11.47], [3.49, 2.51, 11.47], [4.36, 5.01, 11.4], [0.84, 2.48, 11.4], [7.05, 1.25, 13.59], [3.52, 6.25, 13.59], [4.39, 1.25, 13.59], [0.87, 6.25, 13.59], [7.05, 5.0, 15.75], [3.52, 2.5, 15.75], [4.39, 5.0, 15.75], [0.87, 2.5, 15.75], [7.05, 1.25, 17.92], [3.52, 6.25, 17.92], [4.39, 1.25, 17.92], [0.87, 6.25, 17.92], [7.05, 5.0, 20.08], [3.52, 2.5, 20.08], [4.39, 5.0, 20.08], [0.87, 2.5, 20.08], [7.05, 1.25, 22.25], [3.52, 6.25, 22.25], [4.39, 1.25, 22.25], [0.87, 6.25, 22.25], [7.0, 5.08, 24.45], [3.49, 2.5, 24.37], [4.37, 4.98, 24.44], [0.86, 2.61, 24.32], [7.0, 1.31, 26.39], [3.6, 6.09, 26.73], [4.37, 1.13, 26.43], [0.94, 6.36, 26.55], [0.13, 6.46, 29.04], [3.31, 1.44, 28.81], [4.21, 4.49, 28.87], [0.57, 2.81, 28.55], [6.97, 6.49, 41.06], [2.18, 6.49, 40.96], [5.78, 0.87, 40.54], [3.41, 0.87, 40.37], [1.07, 0.87, 39.89], [4.88, 6.49, 39.57], [2.52, 6.49, 38.75], [0.15, 6.49, 38.78], [3.72, 0.87, 38.18], [6.05, 0.87, 38.16], [1.41, 0.87, 37.48], [4.52, 6.49, 37.14], [6.94, 6.49, 36.51], [2.22, 6.5, 36.37], [5.75, 0.87, 35.88], [3.42, 0.88, 35.77], [0.97, 0.84, 35.12], [4.96, 6.5, 34.77], [2.52, 6.5, 34.12], [0.21, 6.5, 33.93], [3.7, 0.89, 33.51], [6.03, 0.86, 33.41], [1.41, 0.85, 32.74], [4.54, 6.49, 32.42], [6.94, 6.51, 31.64], [2.13, 6.53, 31.37], [5.72, 0.89, 31.11], [3.42, 0.82, 31.2], [0.92, 1.35, 30.34], [4.72, 6.47, 30.08], [6.97, 2.74, 41.06], [2.18, 2.75, 40.96], [5.78, 4.62, 40.54], [3.41, 4.62, 40.37], [1.07, 4.62, 39.89], [4.88, 2.74, 39.57], [2.52, 2.75, 38.75], [0.15, 2.74, 38.78], [3.72, 4.62, 38.18], [6.05, 4.62, 38.16], [1.41, 4.62, 37.48], [4.52, 2.75, 37.14], [6.94, 2.74, 36.51], [2.22, 2.75, 36.37], [5.75, 4.62, 35.88], [3.42, 4.62, 35.77], [0.98, 4.65, 35.12], [4.92, 2.73, 34.75], [2.5, 2.76, 34.09], [0.17, 2.73, 34.16], [3.69, 4.63, 33.48], [6.04, 4.61, 33.48], [1.43, 4.67, 32.73], [4.56, 2.79, 32.34], [6.98, 2.74, 32.01], [2.3, 2.75, 31.64], [5.71, 4.64, 31.25], [3.32, 4.7, 31.05], [0.87, 4.21, 30.44], [5.71, 2.86, 29.89]], "largest_force_eV_per_A": 0.037}, "notes_on_the_results": {"warnings": ["The Fermi level has reached r²SCAN's own conduction band, whose carriers hold it back, so the barriers are less sure. The edges are read just behind the relaxed atoms.", "A negative barrier's size isn't reliable, since the edges were corrected after the charge had settled, and the k-mesh misses the band's extremum. It means that there is little or no barrier, and that the other is about the gap.", "The joined cell has rearranged, moving an atom of Cd in CdSe by 1.5 Å, and another search could end elsewhere.", "The crystals have begun to react or mix, and the values include that. These atoms have lost at least half of their shortest bonds to their own crystal, and are bonded to the other: 1 Cd of CdSe (from Se to Co).", "Co₂Si relaxed to a volume 6% under that of the measured structure from which it started."]}, "run_times": ["structure search with the learned potential PET-MAD and D3 (104 atoms): 229 s on 16 vCPUs (AMD EPYC).", "r²SCAN+rVV10 potentials and edges of a bulk crystal in our DFT code (4 atoms): 6 s on 16 vCPUs (AMD EPYC).", "HSE06 band edges of a bulk crystal in our DFT code (4 atoms): 26 s on 16 vCPUs (Intel Xeon).", "r²SCAN+rVV10 relaxation of a slab in our DFT code, 7 runs (44 to 104 atoms): 46 to 247 s each on 16 vCPUs (AMD EPYC, Intel Xeon).", "r²SCAN+rVV10 single point of a slab in our DFT code, 7 runs (44 to 104 atoms): 56 to 417 s each on 16 vCPUs (AMD EPYC)."]}